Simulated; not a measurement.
{"formula": "MgUF5", "space_group": "C2/c", "property": "electric field gradients and quadrupole couplings", "method": {"name": "r²SCAN+U (U = 1 eV on uranium)", "program": "dft", "known_error": "In our tests on 74 crystals, none a known magnet or with a U, 83 quadrupole couplings lay typically 10% from the measured ones, but small ones can be far off, and in four salts with nearly degenerate d orbitals Fe's Mössbauer splittings were mostly 1.6 to 3 times too large."}, "notes": ["The gradients are for atoms at rest. Vzz is the tensor's principal value of largest size. A coupling is the size of eQVzz/h, for the isotope's tabulated quadrupole moment Q (Stone, IAEA, INDC(NDS)-0833, 2021). A site's number counts its element's sites in the structure's order.", "Spin–orbit coupling is left out, which can move the gradients at and beside U. In our tests it moved some heavy elements' by next to nothing, and Bi's in Bi₂Se₃ by over half.", "The gradients are those of the magnetic state, whose order, uneven filling of the orbitals or slight distortion can give a site a gradient or an asymmetry that the structure's symmetry forbids. Where it makes a site's atoms differ, the largest is given. An NQR line leaves out the hyperfine field of that order, which would split it.", "The remaining notes are on the crystal's structure and ground state.", "The ground state's moments on uranium are the spins alone, without the orbital moments that spin–orbit coupling brings. The real moments on uranium, and their order, may be quite different, or they may vanish.", "In our tests on UO₂, CeO₂ and CeF₃, the gap in r²SCAN+U was about 1 to 3 eV too narrow (against the measured gaps in Chen and Kaltsoyannis, J. Phys. Chem. C 126, 11426, 2022; Lukens et al., Chemical Science, 2023; and Itoh et al., Journal of Luminescence, 2009).", "With spin–orbit coupling a gap in r²SCAN+U is usually too narrow, so it needn't be nearer the real one than the gap without.", "r²SCAN+U can choose the wrong magnetic order, or give one to a crystal that really has none."], "caution": "The crystal's structure or ground state is in some doubt; see the notes after the results.", "structure": {"cell": {"a": 9.244, "b": 6.667, "c": 7.905, "beta": 115.04}, "sites": [["Mg", "4a", 0, 0, 0], ["U", "4e", 0, 0.4472, 0.25], ["F", "4e", 0, 0.0793, 0.25], ["F", "8f", -0.0004, 0.2976, 0.9663], ["F", "8f", 0.2317, 0.0018, 0.6152]], "relaxed_in": "r²SCAN+U (U = 1 eV on uranium)", "starting_structure": "a calculated one from the Alexandria database"}, "values": {"sites": {"Mg": {"Vzz_1e21_V_per_m2": -1.37, "asymmetry": 0.66, "Vzz_axis": "towards a neighbouring F", "isotope": "25Mg", "quadrupole_coupling_size_MHz": 6.61, "highest_NQR_line_MHz": 1.85}, "U": {"Vzz_1e21_V_per_m2": null}, "F1": {"Vzz_1e21_V_per_m2": -4.13, "asymmetry": 0.46}, "F2": {"Vzz_1e21_V_per_m2": -3.51, "asymmetry": 0.42}, "F3": {"Vzz_1e21_V_per_m2": 4.23, "asymmetry": 0.05}}}, "ground_state": {"method": "r²SCAN+U", "program": "dft", "energy_above_hull_meV_per_atom": 108, "magnetic_order": "ferromagnetic", "kind_of_order_is_decided_in_this_method": false}, "notes_on_the_results": {"notes": ["In 10²¹ V/m², Vzz comes out as −13.8 (asymmetry 0.19) at U. That isn't given as a value, since the f shell may be partly filled, and this calculation can't be relied on for which of its orbitals are filled.", "The remaining notes are on the crystal's structure and ground state.", "The magnetic order is undecided, since the lowest states are too close to rank with confidence.", "The gap depends on the order: in r²SCAN+U and on the same k-points, another state, with opposed spins and no net moment, has a gap that is 0.08 eV wider.", "The electrons with a U may settle in several states, and this is the lowest that a search found in this cell."]}, "run_times": {"this_property": ["r²SCAN+U single point with electric field gradients (14 atoms, 192 k-points, spin-polarised): 28 s on 16 vCPUs (Intel Xeon)."]}}